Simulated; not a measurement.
{"formula": "Gd2O2S", "space_group": "P-3m1", "property": "refractive index and optical absorption", "method": {"name": "r²SCAN by independent particles, moved to HSE06's gap, without excitons, local fields, phonons or spin–orbit coupling", "program": "dft", "known_error": "We have no test on magnets, and in our tests on 54 other crystals with direct gaps over 1.2 eV, it missed the refractive index measured below the gap by 3% on average."}, "notes": ["In a magnet one shift for all transitions is crude, and those within an ion's own shell, which colour many such crystals, are missing. r²SCAN misplaces the f levels of Gd, so the transitions from or to them are unreliable.", "The remaining notes are on the crystal's structure and ground state.", "The gap in r²SCAN is typically 20 to 30% too narrow, by our tests.", "r²SCAN can choose the wrong magnetic order, or give one to a crystal that really has none."], "caution": "Some of these results are doubtful; see the notes after them.", "structure": {"cell": {"a": 3.854, "c": 6.67}, "sites": [["Gd", "2d", "1/3", "2/3", 0.2816], ["O", "2d", "1/3", "2/3", 0.6288], ["S", "1a", 0, 0, 0]], "relaxed_in": "r²SCAN", "starting_structure": "a measured one from the Crystallography Open Database"}, "values": {"refractive_index_at_long_wavelengths": 2.19, "electronic_permittivity": 4.78, "refractive_index_at_589_nm": 2.24, "refractive_index_at_589_nm_by_polarisation": {"across c": 2.24, "along c": 2.25}, "birefringence_at_long_wavelengths": 0.007, "birefringence_at_589_nm": 0.007, "abbe_number": 29, "onset_of_direct_absorption_at_1_per_μm_eV": 4.62, "onset_above_band_gap_eV": 0.53, "onset_of_direct_absorption_at_10_per_μm_eV": 5.09, "direct_absorption_at_589_nm_per_μm": 0, "efficiency_of_an_ideal_solar_cell_0.5_μm_thick_by_direct_absorption_percent": 0.0}, "measured": ["The measured optical gap is about 4.6 eV, at an unstated temperature, taken here to be of the form with space group P-3m1 (quoted by Sun et al., Nanomaterials, 2020).", "A measured optical gap includes the effect of vibrations, which usually narrow it, by as much as 1 eV in the widest gaps. The exciton's binding lowers it too, and only some calculations include that. It can lie above a calculated one where the gap is indirect or forbidden, or where it is read from a Tauc plot, which depends on the kind of transition that is assumed.", "Measured: refractive index 2.2."], "ground_state": {"method": "r²SCAN", "program": "dft", "energy_above_hull_meV_per_atom": 0, "magnetic_order": "antiferromagnetic"}, "notes_on_the_results": {"notes": ["Every transition is moved up by 0.98 eV, which makes the least direct gap 4.31 eV, as in HSE06. The band gap in HSE06 is 4.09 eV, and without phonons nothing is absorbed between the two.", "The transition across r²SCAN's least direct gap is weak: its Kane energy 2|p|²/m is 0.03 eV, as a mean over polarisations (0.05 across c and 0.01 along c). That is summed over the 2 transitions within about 0.03 eV of the lowest. The first transition at that point whose mean Kane energy is 1 eV or more lies 1.65 eV higher.", "Direct absorption that is under 1 per μm, but can still matter in a thick piece, begins at the least direct gap of 4.31 eV.", "Some polarisation reaches 1 per μm at 4.55 eV, and at 4.71 eV all of them do, a spread of 0.16 eV. By axis, it is first reached at 4.70 eV across c and 4.56 eV along c.", "Up to 11 eV, the mean ε₂, smoothed, has a peak of 9.3 at 8.7 eV.", "The order of its spins splits polarisations that the given structure makes alike, so the spread of the onsets is unsure, and the birefringence may owe something to that order.", "The onsets share the error of HSE06's gap. In our tests on crystals other than halides to which it gave 4 to 6 eV, HSE06 missed 14 measured band gaps by 0.4 eV on average, nearly always too narrow, and 28 edges of absorption by as much, either way."]}, "run_times": {"this_property": ["HSE06 single point with band energies (10 atoms, 36 k-points, bands at 4 k-points, spin-polarised): 29 s on 16 vCPUs (AMD EPYC).", "r²SCAN single point with independent-particle optics, 2 runs (10 atoms, 288 k-points, spin-polarised): 26 s (1 k-point for the optics, 66 empty bands) and 11 min (83 empty bands) on 16 vCPUs (AMD EPYC).", "Together these used 3.3 vCPU-hours."]}}